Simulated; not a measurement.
{"formula": "Rb2SrCl4", "space_group": "Pbam", "property": "Bader charges", "method": {"name": "r²SCAN+rVV10, with Bader's analysis of the density", "program": "our DFT code", "known_error": "In our tests on over 100 crystals, our DFT code's and VASP's mean charges of an element differed by 0.01 e in the median, and by about 0.3 e at most, in perchlorates, where our DFT code's match a calculation with all the electrons."}, "notes": ["A Bader charge is not an oxidation state: in a salt it's usually smaller, and in an alloy it also counts how the atoms share the space.", "Our own script averages the atoms' charges, and gives any maximum of the density on a bond between two like atoms of a non-metal or metalloid to those atoms.", "The remaining notes are on the crystal's structure and ground state.", "The gap of a halide in r²SCAN+rVV10 is typically 25 to 35% too narrow, by our tests."], "structure": {"cell": {"a": 8.042, "b": 12.842, "c": 4.523}, "sites": [["Rb", "4g", 0.0758, 0.3193, 0], ["Sr", "2b", 0, 0, 0.5], ["Cl", "4g", 0.2191, 0.051, 0], ["Cl", "4h", 0.1411, 0.7973, 0.5]], "relaxed_in": "r²SCAN+rVV10", "starting_structure": "a calculated one from the Alexandria database"}, "values": {"mean_charges_e": {"Rb": 0.86, "Sr": 1.63, "Cl": -0.84}, "mean_basin_volumes_Å3": {"Rb": 27.5, "Sr": 19.1, "Cl": 36.9}}, "ground_state": {"method": "r²SCAN+rVV10", "program": "our DFT code", "energy_above_hull_meV_per_atom": 19, "magnetic_order": "none"}, "notes_on_the_results": {"notes": ["The basins leave out 5% of the cell, where the density is under 0.001 electrons per bohr³."]}, "run_times": {"this_property": ["Our DFT code, r²SCAN+rVV10 single point with Bader charges (14 atoms, 96 k-points): 11 s on 16 vCPUs (Intel Xeon)."]}}